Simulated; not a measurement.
{"material": "amorphous Ga₀.₉B₀.₁O₁.₅ on 4H-SiC", "family": "amorphous insulators on GaN and silicon carbide", "design": {"channel": "4H-SiC", "host": "Ga", "guest": "B", "share": 0.1, "nitrogen": 0}, "what": "one cell of amorphous Ga₀.₉B₀.₁O₁.₅", "formula": "Ga45B5O75", "method": "Quenched from the melt with the learned potential PET-MAD, which also gave the vibrations, and relaxed with its cell in r²SCAN (our DFT code). The gap with vibrations is from one snapshot, so its difference from the gap at rest is noisy. A gap is at Γ. It passes over one filled level for every 20 anions, and up to as many empty ones that are spread over fewer than ten atoms. The optical permittivity is from r²SCAN in VASP.", "check_against_measurements": {"summary": "Barriers for holes were compared with 18 photoemission values from three groups, mostly of simple oxides on GaN. A change of insulator within one group's values was 0.63 eV off, against 1.03 eV for predicting no change, but among the metal oxides alone it was hardly better than predicting no change. Barriers for electrons failed the same check (1.6 eV off, no better than no change), and oxynitrides, the interface's own dipole and the other properties are unchecked.", "properties": {"barrier for holes": {"bar": "missed, with an error in a change of 0.63 eV, where 0.5 was allowed and predicting no change gives 1.03", "least_change_taken_as_resolved": "0.65 eV"}}, "failed": {"barrier for electrons": "an error in a change of 1.63 eV, against a bar of 0.50 and 1.60 for predicting no change"}}, "known_limit": "Against 12 measured cases on GaN and SiC, ten of this method's conduction edges were within about 0.8 eV, as often high as low. MgO's was about 3 eV too low, and that of an oxide of Al and Ti 1.5 eV too high. So a change in the barrier for electrons between insulators was no better than predicting none.", "caveats": ["By our own rule, a cell is partly crystallised if its cations' strongest Bragg peak is over half a perfect crystal's. Glassy ones have 0.15 to 0.4 of it, and some lie between.", "The hybrid's gaps of these glasses can miss those of real films by about 2 eV either way. Silica's is 9.9 eV against a measured 8.9 (Afanas'ev and Stesmans, 2000), and MgO's barriers on GaN are 2.3 eV for holes and 0.1 for electrons, against a measured 1.2 and 2.8 (Supardan and colleagues, 2019)."], "quench_ps": 14.4, "partly_crystallised": false, "density_g_cm3": 4.425, "optical_permittivity_zz": 3.082, "gap_ev": {"r2scan": 2.795, "hse06": 3.957, "dielectric_dependent_pbe0": 5.458, "dielectric_dependent_pbe0_with_vibrations": 5.362}, "cations": {"B": {"anions_around": 3.0, "median_bond_angstrom": 1.364}, "Ga": {"anions_around": 4.4, "median_bond_angstrom": 1.882}}, "largest_force_left_ev_angstrom": 0.059, "structure_from_learned_potential": {"lattice_angstrom": [[11.827, 0.0, 0.0], [0.0, 11.827, 0.0], [0.0, 0.0, 11.827]], "sites_fractional": [["O", 0.2713, 0.7623, 0.6685], ["O", 0.6889, 0.3001, 0.2789], ["O", 0.9192, 0.2927, 0.8582], ["O", 0.0206, 0.3319, 0.464], ["Ga", 0.4653, 0.6034, 0.9354], ["Ga", 0.5977, 0.088, 0.9346], ["Ga", 0.8286, 0.7528, 0.027], ["Ga", 0.5902, 0.3517, 0.9607], ["O", 0.7442, 0.3405, 0.033], ["O", 0.6776, 0.3438, 0.8058], ["Ga", 0.6242, 0.2812, 0.4437], ["Ga", 0.7333, 0.7644, 0.447], ["Ga", 0.5117, 0.9116, 0.0736], ["O", 0.4532, 0.4542, 0.9851], ["O", 0.9985, 0.564, 0.6013], ["O", 0.5329, 0.1769, 0.3612], ["O", 0.8238, 0.8946, 0.098], ["Ga", 0.3267, 0.9629, 0.2668], ["Ga", 0.5088, 0.0441, 0.4449], ["Ga", 0.76, 0.5005, 0.0598], ["O", 0.8487, 0.3784, 0.6142], ["Ga", 0.5865, 0.2376, 0.7352], ["Ga", 0.207, 0.7291, 0.3427], ["Ga", 0.9453, 0.6315, 0.8553], ["O", 0.0957, 0.9463, 0.0326], ["Ga", 0.0924, 0.5448, 0.4647], ["Ga", 0.8227, 0.3729, 0.769], ["Ga", 0.1893, 0.6023, 0.9542], ["O", 0.6055, 0.8443, 0.1817], ["O", 0.9478, 0.7458, 0.738], ["O", 0.6293, 0.0911, 0.746], ["O", 0.7767, 0.7238, 0.8778], ["O", 0.1395, 0.2383, 0.28], ["Ga", 0.7314, 0.9215, 0.2253], ["O", 0.6802, 0.5477, 0.6575], ["Ga", 0.6889, 0.9914, 0.6475], ["O", 0.4058, 0.8733, 0.8381], ["O", 0.3201, 0.6185, 0.869], ["Ga", 0.0493, 0.8633, 0.907], ["Ga", 0.9841, 0.018, 0.5886], ["O", 0.9097, 0.9362, 0.8754], ["O", 0.5588, 0.0683, 0.0964], ["O", 0.0469, 0.8711, 0.5715], ["Ga", 0.0519, 0.2315, 0.7841], ["Ga", 0.4573, 0.4246, 0.1411], ["Ga", 0.3217, 0.6468, 0.5772], ["Ga", 0.1021, 0.1065, 0.0275], ["O", 0.5316, 0.2919, 0.1125], ["Ga", 0.5841, 0.6856, 0.1545], ["O", 0.5927, 0.7781, 0.5011], ["O", 0.5471, 0.6706, 0.8169], ["O", 0.487, 0.7183, 0.0405], ["O", 0.6517, 0.0098, 0.4985], ["O", 0.9276, 0.0891, 0.4601], ["O", 0.6554, 0.5171, 0.9432], ["O", 0.4487, 0.5703, 0.5762], ["O", 0.9532, 0.4988, 0.3825], ["O", 0.7518, 0.114, 0.9564], ["Ga", 0.8585, 0.011, 0.0014], ["O", 0.9123, 0.5341, 0.0098], ["Ga", 0.1757, 0.3114, 0.4077], ["Ga", 0.2894, 0.7787, 0.8317], ["Ga", 0.2767, 0.1143, 0.5218], ["O", 0.2642, 0.087, 0.3362], ["O", 0.3268, 0.7423, 0.4471], ["O", 0.0942, 0.5834, 0.8278], ["O", 0.8812, 0.3159, 0.3253], ["B", 0.0004, 0.5662, 0.0847], ["O", 0.0835, 0.6961, 0.4331], ["O", 0.2069, 0.5396, 0.5798], ["O", 0.361, 0.9281, 0.116], ["O", 0.2557, 0.6153, 0.2513], ["O", 0.5835, 0.5169, 0.1786], ["O", 0.7235, 0.073, 0.2625], ["Ga", 0.8456, 0.2385, 0.9832], ["O", 0.1164, 0.3504, 0.7184], ["O", 0.8438, 0.9546, 0.6461], ["O", 0.2082, 0.7586, 0.9819], ["Ga", 0.9018, 0.238, 0.543], ["Ga", 0.2164, 0.8647, 0.0922], ["O", 0.1091, 0.535, 0.0624], ["O", 0.9775, 0.7379, 0.9722], ["B", 0.2628, 0.5052, 0.2777], ["O", 0.5257, 0.2212, 0.8861], ["O", 0.1604, 0.8794, 0.8035], ["O", 0.1286, 0.1526, 0.8872], ["O", 0.5123, 0.6702, 0.3014], ["Ga", 0.9844, 0.7311, 0.5796], ["Ga", 0.559, 0.4727, 0.5902], ["B", 0.1977, 0.1456, 0.2533], ["O", 0.5958, 0.9277, 0.9406], ["Ga", 0.5973, 0.1784, 0.2068], ["B", 0.7872, 0.3538, 0.2667], ["Ga", 0.1836, 0.8918, 0.6489], ["Ga", 0.8281, 0.8455, 0.7675], ["O", 0.4538, 0.9279, 0.3491], ["O", 0.9449, 0.1345, 0.0537], ["O", 0.8021, 0.4555, 0.2112], ["Ga", 0.4753, 0.7785, 0.4062], ["Ga", 0.6054, 0.548, 0.3319], ["O", 0.7441, 0.658, 0.1163], ["O", 0.977, 0.6268, 0.1819], ["Ga", 0.5496, 0.8294, 0.823], ["O", 0.2675, 0.2631, 0.5124], ["O", 0.1655, 0.0371, 0.5972], ["O", 0.753, 0.2069, 0.4909], ["O", 0.3376, 0.429, 0.2355], ["O", 0.8471, 0.5316, 0.7811], ["B", 0.9524, 0.383, 0.3844], ["Ga", 0.8349, 0.5427, 0.6114], ["O", 0.6097, 0.4411, 0.44], ["O", 0.9711, 0.1616, 0.6642], ["O", 0.8367, 0.6917, 0.5416], ["Ga", 0.7797, 0.0609, 0.4123], ["O", 0.7934, 0.8837, 0.3641], ["O", 0.5554, 0.3119, 0.6007], ["Ga", 0.6883, 0.5998, 0.8127], ["Ga", 0.1163, 0.4964, 0.7005], ["Ga", 0.8662, 0.5857, 0.2755], ["O", 0.2083, 0.8554, 0.2519], ["O", 0.1994, 0.1001, 0.1482], ["O", 0.1864, 0.4628, 0.3622], ["O", 0.6713, 0.8571, 0.7274], ["O", 0.407, 0.0467, 0.5556], ["O", 0.7401, 0.6351, 0.3484]]}, "structure_after_r2scan": {"lattice_angstrom": [[11.764, 0.08, 0.055], [0.08, 11.889, 0.125], [0.055, 0.125, 11.785]], "sites_fractional": [["O", 0.2728, 0.7612, 0.6664], ["O", 0.6894, 0.2977, 0.2816], ["O", 0.9173, 0.2911, 0.856], ["O", 0.0226, 0.3339, 0.4665], ["Ga", 0.4689, 0.6043, 0.9366], ["Ga", 0.5974, 0.0892, 0.9351], ["Ga", 0.8304, 0.7524, 0.0274], ["Ga", 0.5908, 0.352, 0.9619], ["O", 0.7453, 0.3398, 0.033], ["O", 0.674, 0.3466, 0.8058], ["Ga", 0.6208, 0.2794, 0.4462], ["Ga", 0.7312, 0.7631, 0.4466], ["Ga", 0.5134, 0.9176, 0.0789], ["O", 0.4553, 0.4548, 0.9859], ["O", 0.9981, 0.5629, 0.6021], ["O", 0.5315, 0.176, 0.3634], ["O", 0.8247, 0.8925, 0.0976], ["Ga", 0.3213, 0.9645, 0.2653], ["Ga", 0.5083, 0.04, 0.4442], ["Ga", 0.7628, 0.4983, 0.0589], ["O", 0.8457, 0.3792, 0.6123], ["Ga", 0.5833, 0.2399, 0.7384], ["Ga", 0.2043, 0.7295, 0.3419], ["Ga", 0.9455, 0.6311, 0.8548], ["O", 0.0984, 0.9445, 0.0319], ["Ga", 0.0901, 0.5447, 0.4652], ["Ga", 0.8204, 0.3744, 0.7681], ["Ga", 0.1913, 0.6017, 0.9528], ["O", 0.6078, 0.8432, 0.1824], ["O", 0.9487, 0.745, 0.7356], ["O", 0.6285, 0.094, 0.748], ["O", 0.7796, 0.723, 0.8786], ["O", 0.1411, 0.2439, 0.2765], ["Ga", 0.7331, 0.9207, 0.2263], ["O", 0.6794, 0.5478, 0.6572], ["Ga", 0.6902, 0.9962, 0.6489], ["O", 0.4048, 0.8749, 0.8313], ["O", 0.3238, 0.6186, 0.8681], ["Ga", 0.0519, 0.8617, 0.9086], ["Ga", 0.9869, 0.0197, 0.5868], ["O", 0.911, 0.9345, 0.8753], ["O", 0.5588, 0.0704, 0.0993], ["O", 0.0468, 0.8706, 0.5678], ["Ga", 0.0513, 0.2305, 0.7815], ["Ga", 0.4595, 0.4255, 0.143], ["Ga", 0.3215, 0.6464, 0.5756], ["Ga", 0.1032, 0.1033, 0.027], ["O", 0.533, 0.2924, 0.1158], ["Ga", 0.5851, 0.6856, 0.1546], ["O", 0.5894, 0.7802, 0.4994], ["O", 0.5498, 0.6745, 0.8169], ["O", 0.4871, 0.7167, 0.0408], ["O", 0.6523, 0.0075, 0.4987], ["O", 0.9283, 0.0914, 0.4576], ["O", 0.6576, 0.5194, 0.944], ["O", 0.4503, 0.5704, 0.5728], ["O", 0.9497, 0.5004, 0.3845], ["O", 0.7519, 0.1139, 0.9563], ["Ga", 0.8598, 0.0096, 0.0], ["O", 0.9155, 0.5324, 0.0093], ["Ga", 0.1769, 0.3137, 0.4049], ["Ga", 0.2917, 0.7781, 0.8289], ["Ga", 0.2753, 0.1128, 0.5183], ["O", 0.2587, 0.0862, 0.3384], ["O", 0.3239, 0.743, 0.4447], ["O", 0.0962, 0.583, 0.8272], ["O", 0.8791, 0.3178, 0.3351], ["B", 0.0035, 0.5629, 0.0845], ["O", 0.0791, 0.6956, 0.4313], ["O", 0.2076, 0.5408, 0.5787], ["O", 0.3608, 0.9282, 0.1153], ["O", 0.255, 0.6184, 0.2495], ["O", 0.5837, 0.5168, 0.1808], ["O", 0.7242, 0.0718, 0.2625], ["Ga", 0.8458, 0.236, 0.9836], ["O", 0.117, 0.3505, 0.7183], ["O", 0.846, 0.9591, 0.6468], ["O", 0.2097, 0.7566, 0.9818], ["Ga", 0.8991, 0.2382, 0.5421], ["Ga", 0.2196, 0.8607, 0.0912], ["O", 0.1133, 0.5314, 0.0626], ["O", 0.9798, 0.7356, 0.9718], ["B", 0.2623, 0.5084, 0.2771], ["O", 0.5243, 0.2233, 0.89], ["O", 0.1601, 0.8773, 0.8008], ["O", 0.1281, 0.15, 0.8855], ["O", 0.5102, 0.6709, 0.3011], ["Ga", 0.984, 0.7318, 0.5768], ["Ga", 0.5609, 0.4719, 0.591], ["B", 0.1949, 0.1475, 0.2539], ["O", 0.5917, 0.9305, 0.9416], ["Ga", 0.5984, 0.1783, 0.2095], ["B", 0.7867, 0.3533, 0.2711], ["Ga", 0.1826, 0.8893, 0.6458], ["Ga", 0.8307, 0.847, 0.7667], ["O", 0.4512, 0.9295, 0.3463], ["O", 0.945, 0.1304, 0.0538], ["O", 0.8026, 0.4532, 0.2118], ["Ga", 0.4731, 0.7797, 0.4037], ["Ga", 0.6029, 0.5482, 0.3337], ["O", 0.7468, 0.656, 0.1181], ["O", 0.9786, 0.6221, 0.1813], ["Ga", 0.5501, 0.8322, 0.8245], ["O", 0.2688, 0.2615, 0.5093], ["O", 0.1631, 0.0359, 0.5949], ["O", 0.7492, 0.2035, 0.4967], ["O", 0.3384, 0.4318, 0.2371], ["O", 0.8477, 0.5315, 0.7807], ["B", 0.9513, 0.3858, 0.3891], ["Ga", 0.8349, 0.543, 0.6097], ["O", 0.6114, 0.4392, 0.441], ["O", 0.9719, 0.1621, 0.6626], ["O", 0.8355, 0.693, 0.5428], ["Ga", 0.7805, 0.0614, 0.4129], ["O", 0.7955, 0.8813, 0.3643], ["O", 0.5513, 0.3126, 0.6029], ["Ga", 0.6906, 0.602, 0.8116], ["Ga", 0.1173, 0.496, 0.7011], ["Ga", 0.8625, 0.5852, 0.2724], ["O", 0.2056, 0.8564, 0.2508], ["O", 0.197, 0.0994, 0.1506], ["O", 0.1846, 0.4654, 0.3612], ["O", 0.6732, 0.8611, 0.7293], ["O", 0.4048, 0.0424, 0.555], ["O", 0.7376, 0.6337, 0.3505]]}, "run_times": ["r²SCAN and HSE06 on the channel's crystal in our DFT code (8 atoms): 8 s on 16 vCPUs (Intel Xeon).", "melt, quench and vibrations of the glass with PET-MAD, 6 runs (125 atoms): 2,130 to 3,550 s each on 4 vCPUs (AMD EPYC).", "r²SCAN relaxation of the glass in our DFT code, 6 runs (125 atoms): 171 to 814 s each on 16 vCPUs (AMD EPYC, Intel Xeon).", "levels of the glass in our DFT code, once with HSE06 and twice with dielectric-dependent PBE0, 6 runs (125 atoms): 427 to 790 s each on 16 vCPUs (AMD EPYC, Intel Xeon).", "melt and quench of the insulator on the channel with PET-MAD, 10 runs (300 atoms): 989 to 1,889 s each on 16 vCPUs (AMD EPYC).", "r²SCAN relaxation of the stack in our DFT code, 10 runs (396 atoms): 195 to 596 s each on 16 vCPUs (AMD EPYC, Intel Xeon)."]}